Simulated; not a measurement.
{"series": "Ions by the loss of F from MoH₆₋ₙFₙ, in the gas", "what_changes": "the number of H ligands that F replaces, n", "about": "These values are gathered from the members' own records, and the series may have further members that aren't given here. A pair of members is compared in the methods that have both. The methods disagree on it if two put it in opposite orders, each by more than any stated margin, and it's otherwise too close to tell if one is within that margin. Signs are counted likewise. A percentage is null where the mean size is within the margin. Agreement between methods doesn't show that they're right.", "quantities": [{"quantity": "the threshold at 0 K of dissociative attachment, with the electron on what is lost, in eV", "methods_and_checks": ["A threshold is the least energy that an electron has to bring for the parts at rest, with no barrier or resonance calculated, and a negative one means that the step gives out energy. Single points in PySCF, in a triple-zeta basis with diffuse functions (quadruple zeta for CCSD(T)), on ωB97X-D3(BJ) structures, with a shared spin–orbit shift and, unless the value is vertical, zero-point energy. A member may never have been made. Each ion has the lowest form that any start reached. Other isomers weren't searched for, and may lie lower. Thresholds of attachment aren't checked against measurements."], "members": [{"member": "e⁻ + MoH2F4 → MoH2F3 + F⁻", "ωB97M-V": 0.23, "PBE0-D3(BJ)": 0.34, "r²SCAN-D4": 0.74, "B2GP-PLYP-D3(BJ)": 0.31, "CCSD(T)": 0.31}, {"member": "e⁻ + MoHF5 → MoHF4 + F⁻", "ωB97M-V": -0.07, "PBE0-D3(BJ)": 0.12, "r²SCAN-D4": 0.52, "B2GP-PLYP-D3(BJ)": 0.04, "CCSD(T)": 0.03}, {"member": "e⁻ + MoF6 → MoF5 + F⁻", "ωB97M-V": 0.21, "PBE0-D3(BJ)": 0.38, "r²SCAN-D4": 0.88, "B2GP-PLYP-D3(BJ)": 0.41, "CCSD(T)": 0.36}], "agreement": {"margin": 0.05, "all methods": {"on_each_member's_sign": {"agree": 2, "disagree": 1}, "on_each_pair's_order": {"agree": 2, "disagree": 0, "too_close_to_tell": 1}}, "PBE0-D3(BJ) against ωB97M-V": {"on_each_member's_sign": {"agree": 2, "disagree": 1}, "on_each_pair's_order": {"agree": 2, "disagree": 0, "too_close_to_tell": 1}, "mean_difference": 0.157, "mean_absolute_difference_as_percent_of_the_mean_size": 92.2, "mean_absolute_difference_in_changes_between_members_as_percent_of_their_mean_size": 26.7}, "r²SCAN-D4 against ωB97M-V": {"on_each_member's_sign": {"agree": 2, "disagree": 1}, "on_each_pair's_order": {"agree": 2, "disagree": 0, "too_close_to_tell": 1}, "mean_difference": 0.59, "mean_absolute_difference_as_percent_of_the_mean_size": 347.1, "mean_absolute_difference_in_changes_between_members_as_percent_of_their_mean_size": 53.3}, "B2GP-PLYP-D3(BJ) against ωB97M-V": {"on_each_member's_sign": {"agree": 2, "disagree": 0, "too_close_to_tell": 1}, "on_each_pair's_order": {"agree": 2, "disagree": 0, "too_close_to_tell": 1}, "mean_difference": 0.13, "mean_absolute_difference_as_percent_of_the_mean_size": 76.5, "mean_absolute_difference_in_changes_between_members_as_percent_of_their_mean_size": 40.0}, "CCSD(T) against ωB97M-V": {"on_each_member's_sign": {"agree": 2, "disagree": 0, "too_close_to_tell": 1}, "on_each_pair's_order": {"agree": 2, "disagree": 0, "too_close_to_tell": 1}, "mean_difference": 0.11, "mean_absolute_difference_as_percent_of_the_mean_size": 64.7, "mean_absolute_difference_in_changes_between_members_as_percent_of_their_mean_size": 23.3}}}, {"quantity": "the threshold at 0 K of dissociative ionisation, in eV", "methods_and_checks": ["A threshold is the least energy that an electron has to bring for the parts at rest, with no barrier or resonance calculated, and a negative one means that the step gives out energy. Single points in PySCF, in a triple-zeta basis with diffuse functions (quadruple zeta for CCSD(T)), on ωB97X-D3(BJ) structures, with a shared spin–orbit shift and, unless the value is vertical, zero-point energy. A member may never have been made. Each ion has the lowest form that any start reached. Other isomers weren't searched for, and may lie lower. The check that follows covers only the members that are marked as within it. On 16 measured thresholds of dissociative ionisation (of halomethanes, three hydrides and three carbonyls), ωB97M-V is off by a mean of 0.25 eV (2.1%), which passes the limit of 3% that was set beforehand, as do its trends."], "members": [{"member": "e⁻ + MoH2F4 → MoH2F3⁺ (rearranged) + F + 2 e⁻", "note": "MoH2F3⁺ has 1 new H–H contact at a bonding distance (0.79 Å). So this value isn't comparable with an intact ion's.", "ωB97M-V": 12.34, "PBE0-D3(BJ)": 12.31, "r²SCAN-D4": 12.79, "B2GP-PLYP-D3(BJ)": 12.4, "CCSD(T)": 12.52}, {"member": "e⁻ + MoHF5 → MoHF4⁺ (rearranged) + F + 2 e⁻", "note": "MoHF4⁺ has 1 stretched or broken Mo–H bond (2.77 Å) and 1 new F–H contact at a bonding distance (0.94 Å). So this value isn't comparable with an intact ion's. CCSD(T) is unsure, since its triples move it by 0.74 eV for this value. In ωB97M-V, MoHF4⁺ is a mixture of spins (⟨S²⟩ is 0.98, against 0.00 for a pure singlet), and no energy is corrected for that. Its own record has more doubts.", "ωB97M-V": 12.52, "PBE0-D3(BJ)": 12.65, "r²SCAN-D4": 13.4, "B2GP-PLYP-D3(BJ)": 12.76, "CCSD(T)": 12.73}, {"member": "e⁻ + MoF6 → MoF5⁺ + F + 2 e⁻", "ωB97M-V": 13.77, "PBE0-D3(BJ)": 13.67, "r²SCAN-D4": 13.84, "B2GP-PLYP-D3(BJ)": 13.74, "CCSD(T)": 13.8}], "agreement": {"margin": 0.05, "all methods": {"on_each_member's_sign": {"agree": 3, "disagree": 0}, "on_each_pair's_order": {"agree": 3, "disagree": 0}}, "PBE0-D3(BJ) against ωB97M-V": {"on_each_member's_sign": {"agree": 3, "disagree": 0}, "on_each_pair's_order": {"agree": 3, "disagree": 0}, "mean_difference": 0.0, "mean_absolute_difference_as_percent_of_the_mean_size": 0.7, "mean_absolute_difference_in_changes_between_members_as_percent_of_their_mean_size": 16.1}, "r²SCAN-D4 against ωB97M-V": {"on_each_member's_sign": {"agree": 3, "disagree": 0}, "on_each_pair's_order": {"agree": 3, "disagree": 0}, "mean_difference": 0.467, "mean_absolute_difference_as_percent_of_the_mean_size": 3.6, "mean_absolute_difference_in_changes_between_members_as_percent_of_their_mean_size": 56.6}, "B2GP-PLYP-D3(BJ) against ωB97M-V": {"on_each_member's_sign": {"agree": 3, "disagree": 0}, "on_each_pair's_order": {"agree": 3, "disagree": 0}, "mean_difference": 0.09, "mean_absolute_difference_as_percent_of_the_mean_size": 0.9, "mean_absolute_difference_in_changes_between_members_as_percent_of_their_mean_size": 18.9}, "CCSD(T) against ωB97M-V": {"on_each_member's_sign": {"agree": 3, "disagree": 0}, "on_each_pair's_order": {"agree": 3, "disagree": 0}, "mean_difference": 0.14, "mean_absolute_difference_as_percent_of_the_mean_size": 1.1, "mean_absolute_difference_in_changes_between_members_as_percent_of_their_mean_size": 12.6}}}, {"quantity": "the threshold at 0 K of dissociative attachment, with the electron on what remains, in eV", "methods_and_checks": ["A threshold is the least energy that an electron has to bring for the parts at rest, with no barrier or resonance calculated, and a negative one means that the step gives out energy. Single points in PySCF, in a triple-zeta basis with diffuse functions (quadruple zeta for CCSD(T)), on ωB97X-D3(BJ) structures, with a shared spin–orbit shift and, unless the value is vertical, zero-point energy. A member may never have been made. Each ion has the lowest form that any start reached. Other isomers weren't searched for, and may lie lower. Thresholds of attachment aren't checked against measurements."], "members": [{"member": "e⁻ + MoH2F4 → MoH2F3⁻ + F", "note": "CCSD(T) is unsure, since its triples move it by 0.63 eV for this value.", "ωB97M-V": 1.34, "PBE0-D3(BJ)": 1.47, "r²SCAN-D4": 1.98, "B2GP-PLYP-D3(BJ)": 1.5, "CCSD(T)": 1.44}, {"member": "e⁻ + MoHF5 → MoHF4⁻ + F", "note": "CCSD(T) is unsure, since its triples move it by 0.78 eV for this value.", "ωB97M-V": 0.06, "PBE0-D3(BJ)": 0.26, "r²SCAN-D4": 0.93, "B2GP-PLYP-D3(BJ)": 0.25, "CCSD(T)": 0.14}, {"member": "e⁻ + MoF6 → MoF5⁻ + F", "note": "CCSD(T) is unsure, since its triples move it by 1.05 eV for this value.", "ωB97M-V": 0.19, "PBE0-D3(BJ)": 0.43, "r²SCAN-D4": 1.28, "B2GP-PLYP-D3(BJ)": 0.52, "CCSD(T)": 0.34}], "agreement": {"margin": 0.05, "all methods": {"on_each_member's_sign": {"agree": 3, "disagree": 0}, "on_each_pair's_order": {"agree": 3, "disagree": 0}}, "PBE0-D3(BJ) against ωB97M-V": {"on_each_member's_sign": {"agree": 3, "disagree": 0}, "on_each_pair's_order": {"agree": 3, "disagree": 0}, "mean_difference": 0.19, "mean_absolute_difference_as_percent_of_the_mean_size": 35.8, "mean_absolute_difference_in_changes_between_members_as_percent_of_their_mean_size": 8.6}, "r²SCAN-D4 against ωB97M-V": {"on_each_member's_sign": {"agree": 3, "disagree": 0}, "on_each_pair's_order": {"agree": 3, "disagree": 0}, "mean_difference": 0.867, "mean_absolute_difference_as_percent_of_the_mean_size": 163.5, "mean_absolute_difference_in_changes_between_members_as_percent_of_their_mean_size": 35.2}, "B2GP-PLYP-D3(BJ) against ωB97M-V": {"on_each_member's_sign": {"agree": 3, "disagree": 0}, "on_each_pair's_order": {"agree": 3, "disagree": 0}, "mean_difference": 0.227, "mean_absolute_difference_as_percent_of_the_mean_size": 42.8, "mean_absolute_difference_in_changes_between_members_as_percent_of_their_mean_size": 13.3}, "CCSD(T) against ωB97M-V": {"on_each_member's_sign": {"agree": 3, "disagree": 0}, "on_each_pair's_order": {"agree": 3, "disagree": 0}, "mean_difference": 0.11, "mean_absolute_difference_as_percent_of_the_mean_size": 20.8, "mean_absolute_difference_in_changes_between_members_as_percent_of_their_mean_size": 5.5}}}]}